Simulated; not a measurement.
{"material": "amorphous ZrO₂", "defect": "interstitial Co", "method": "These results are calculated by density functional theory, in the hybrid HSE06 unless a key names another functional. The film is modelled by 6 periodic cells, with no surface, which were chosen from 12 for a low energy and a wide gap. First the learned potential PET-MAD-S 1.6 quenched them from the melt at about 70 K/ps, with springs to keep hot anions from pairing. r²SCAN then aged each by keeping whichever of over 100 local disturbances lowered it, and r²SCAN+rVV10 relaxed it to zero stress. Plain r²SCAN then relaxed its atoms once more. Each site is a random hollow of a cell. The film only relaxes about the defect, and isn't melted or annealed with it, so an impurity that was there during growth may be bonded otherwise. The search can move the defect by a bond or more, and to another place at each charge. Our plane-wave PAW DFT code relaxed each charge at fixed volume and spin, first in r²SCAN (500 eV) from distorted starts and from the neighbouring charges' structures, and then in HSE06 (450 eV) from the best of those, at Γ. Spin–orbit coupling and zero-point motion are left out. Charged cells have Kumagai and Oba's correction, and vertical levels that of Gake et al., both in our own code, with the film's dielectric constants from perturbation theory in r²SCAN, at Γ in one to three of its cells.", "known_error": "In our tests, mostly on vacancies, H and main-group guests in oxides and nitrides, a site's thermodynamic level in HSE06 moved by 0.05 eV in VASP at the same structures (root mean square), by 0.2 in a cell four times as large, and by 0.2 with 60% more starts, which moved a mean of six sites by 0.1. Most hardly moved, and a few by 1 eV or more. Those starts moved HSE06's vertical levels by 0.4 eV, and formation energies in both HSE06 and r²SCAN by 0.2, apart from two sites in Si₃N₄. Where we compared them, HSE06's gaps of such cells lay from about 1.5 eV under measured ones (SiO₂ and AlN) to about 1 over (Nb₂O₅), so whether a level near an edge is in a real film's gap isn't settled.", "check_against_measurements": "In HSE06, eleven vertical levels in amorphous oxides were 0.9 eV from measured absorption, photoemission and detrapping energies (root mean square), which misses our bar of 0.6, though an absorption also has the attraction that these leave out. The error in a change was 1.2 eV, against 2.1 for predicting none. HSE06's thermodynamic levels in two silicate glasses failed against redox potentials in melts: under 80% of pairs were in order, and changes were worse than predicting none. A melt compensates each charge and these cells don't, and the errors follow the defect's charge, by about 1 eV for each unit.", "definitions": "A level is the Fermi level at which two relaxed charges are equal in energy, whatever barrier lies between them. A vertical level keeps the atoms of its first charge, and has no attraction between electron and hole. Each method's edges are its own highest filled and lowest empty levels of the same cell with nothing added. They can be tail states, and they and the film's own traps can lie on the miscoordinated atoms that a fast quench leaves. U is the level at which a charge gains an electron less that at which it loses one. It is given only at sites where every carrier is on or beside the defect, and the spin on the Co changes in both steps with no bond between anions made or broken, so its mean needn't be the difference of the mean levels. A carrier counts as spread if under about half of it lies in a sphere of 15 atoms' volume. So small a cell can't hold a shallow, hydrogen-like state. A state with no unpaired electron is spin-restricted. Each method has its own state of each charge, which is the lowest that it found, except that one with a spread carrier has to be 0.7 eV lower to count, and one with a carrier trapped elsewhere 0.5 eV. Charges that weren't tried can be lower, as the film itself can trap further carriers. A bond is any contact within 0.45 Å of the covalent radii's sum that no third atom bridges at over 80°. Formation energies have the Fermi level at the method's own valence edge, and exchange atoms with fcc Co. They leave out what the glass itself gained, where undoing the defect shows a gain. If the Co held all the change, its formal valence would be the charge. An atom's spin or share is that in its Voronoi cell.", "charges_tried": ["+4", "+3", "+2", "+1", "0"], "site": "3 of 6", "place_angstrom": [3.98, 2.71, 9.36], "the_host_cells_atoms_by_number_of_bonds_in_r2scan": {"O": {"2": 2, "3": 44, "4": 26}, "Zr": {"5": 1, "6": 14, "7": 17, "8": 4}}, "structure_before_relaxing_made_from_the_r2scan_host": {"lattice_angstrom": [[10.934, -0.122, 0.162], [-0.114, 11.28, 0.072], [0.161, 0.07, 10.862]], "positions_angstrom": {"O1": [3.13, 9.31, 3.2], "O2": [2.6, 5.38, 9.8], "O3": [5.47, 4.79, 5.38], "O4": [10.8, 6.61, 10.31], "O5": [4.55, 7.03, 3.26], "O6": [2.62, 10.76, 8.12], "O7": [4.6, 0.75, 9.43], "O8": [3.43, 4.46, 2.07], "O9": [6.38, 7.21, 7.99], "O10": [10.29, 1.44, 11.53], "O11": [7.09, 6.42, 3.68], "O12": [6.81, 1.28, 4.74], "O13": [9.45, -0.11, 6.65], "O14": [0.7, 9.49, 3.93], "O15": [7.52, 9.7, 7.96], "O16": [8.4, 7.69, 9.93], "O17": [2.09, 2.19, 8.44], "O18": [2.09, 0.56, 2.9], "O19": [9.95, 2.79, 7.47], "O20": [8.09, 10.7, 4.19], "O21": [4.83, 9.09, 8.9], "O22": [7.8, 10.85, 10.19], "O23": [1.36, 7.56, 6.01], "O24": [4.35, 2.72, 0.36], "O25": [3.5, 4.63, 7.32], "O26": [9.49, 7.07, 3.08], "O27": [10.01, 9.75, 10.71], "O28": [7.24, 2.45, 10.12], "O29": [2.85, 8.97, 0.73], "O30": [9.56, 6.37, 6.43], "O31": [8.59, 5.69, 1.14], "O32": [11.3, 3.45, 9.98], "O33": [6.01, 9.33, 2.89], "O34": [0.92, 5.54, 1.14], "O35": [10.4, 11.09, 2.65], "O36": [4.42, 11.37, 4.52], "O37": [10.81, 5.21, 4.39], "O38": [1.76, 3.09, 3.58], "O39": [4.76, 0.81, 1.92], "O40": [8.69, 3.93, 5.16], "O41": [4.44, 7.04, 6.27], "O42": [0.84, 10.7, 6.16], "O43": [-0.87, 3.77, 2.12], "O44": [10.79, 1.36, 4.8], "O45": [3.03, 5.32, 4.55], "O46": [4.48, 3.01, 3.83], "O47": [6.97, 3.86, 3.37], "O48": [7.43, 1.69, 7.17], "O49": [7.08, 4.29, 7.31], "O50": [3.61, 6.7, 0.73], "O51": [1.58, 7.08, 3.39], "O52": [0.49, 8.33, 1.2], "O53": [8.52, -2.15, 1.88], "O54": [2.6, 1.38, 5.91], "O55": [9.32, 8.7, 5.12], "O56": [7.27, 0.68, 1.59], "O57": [3.28, 9.25, 5.98], "O58": [-0.09, 0.63, 8.6], "O59": [2.0, -0.06, 10.96], "O60": [5.85, 5.12, 1.22], "O61": [8.75, 4.98, 9.45], "O62": [4.89, 2.57, 6.55], "O63": [2.16, 8.43, 9.18], "O64": [5.61, 5.13, 9.49], "O65": [1.75, 2.48, 11.95], "O66": [5.15, 10.12, 0.27], "O67": [11.18, 5.35, 8.0], "O68": [6.61, 9.12, 5.47], "O69": [5.36, 10.92, 7.0], "O70": [6.27, 7.72, 11.27], "O71": [10.48, 8.63, 8.12], "O72": [1.26, 3.57, 6.27], "Zr73": [6.75, 3.14, 5.47], "Zr74": [9.7, 6.71, 8.46], "Zr75": [10.09, 10.6, 4.74], "Zr76": [8.11, 3.04, 8.47], "Zr77": [9.52, 7.8, 0.93], "Zr78": [0.22, 1.96, 2.57], "Zr79": [1.01, 1.56, 10.16], "Zr80": [1.61, 5.07, 3.0], "Zr81": [6.15, 0.06, 3.25], "Zr82": [8.96, -0.27, 1.03], "Zr83": [0.53, 1.47, 6.7], "Zr84": [10.26, 4.59, 0.39], "Zr85": [1.49, 9.95, 1.99], "Zr86": [1.77, 4.26, 8.33], "Zr87": [3.31, 3.48, 5.48], "Zr88": [4.24, 4.82, 10.97], "Zr89": [5.41, 5.53, 7.36], "Zr90": [6.99, 5.89, -0.26], "Zr91": [7.69, 8.39, 3.82], "Zr92": [8.64, 5.02, 3.35], "Zr93": [4.13, 0.97, 7.46], "Zr94": [3.44, 10.21, 9.93], "Zr95": [5.26, 5.06, 3.3], "Zr96": [5.36, 8.72, 6.94], "Zr97": [4.59, 8.38, 1.72], "Zr98": [3.38, 2.28, 2.22], "Zr99": [1.96, 7.23, 10.82], "Zr100": [10.34, 4.45, 6.24], "Zr101": [7.32, 11.15, 6.26], "Zr102": [2.62, 10.86, 4.73], "Zr103": [10.79, 7.36, 4.73], "Zr104": [9.37, 10.25, 8.75], "Zr105": [3.12, 7.51, 4.69], "Zr106": [1.57, 9.12, 7.35], "Zr107": [6.62, 9.15, 9.83], "Zr108": [5.93, 1.19, 10.98], "Co109": [3.98, 2.71, 9.36]}}, "gap_in_hse06_ev": 5.15, "gap_in_r2scan_ev": 3.99, "levels": [{"charges": "+4/+3", "above_valence_edge_in_hse06_ev": 0.6, "below_conduction_edge_in_hse06_ev": 4.55, "above_valence_edge_in_r2scan_ev": 0.52}, {"charges": "+3/+2", "above_valence_edge_in_hse06_ev": 1.65, "below_conduction_edge_in_hse06_ev": 3.5, "above_valence_edge_in_r2scan_ev": 1.18}, {"charges": "+2/+1", "above_valence_edge_in_hse06_ev": 3.39, "below_conduction_edge_in_hse06_ev": 1.76, "above_valence_edge_in_r2scan_ev": 2.37}, {"charges": "+1/0", "above_valence_edge_in_hse06_ev": 3.85, "below_conduction_edge_in_hse06_ev": 1.3, "above_valence_edge_in_r2scan_ev": 2.77}], "vertical_levels": [{"from_charge": "+4", "to_charge": "+3", "above_valence_edge_in_hse06_ev": 1.59, "below_conduction_edge_in_hse06_ev": 3.56}, {"from_charge": "+3", "to_charge": "+2", "above_valence_edge_in_hse06_ev": 2.75, "below_conduction_edge_in_hse06_ev": 2.39}, {"from_charge": "+2", "to_charge": "+3", "above_valence_edge_in_hse06_ev": 0.62, "below_conduction_edge_in_hse06_ev": 4.53}, {"from_charge": "+1", "to_charge": "+2", "above_valence_edge_in_hse06_ev": 2.03, "below_conduction_edge_in_hse06_ev": 3.12}, {"from_charge": "0", "to_charge": "+1", "above_valence_edge_in_hse06_ev": 2.63, "below_conduction_edge_in_hse06_ev": 2.52}], "u_by_charge_in_hse06_ev": {"+3": 1.05, "+2": 1.74, "+1": 0.46}, "states_in_hse06": [{"charge": "+4", "unpaired_electrons": 1, "carriers": "on or beside the defect", "lowest_of_the_charges_tried_at_fermi_levels": "below 0.60 eV", "formation_energy_in_r2scan_ev": -4.61, "correction_included_in_hse06_ev": 1.6, "bonds_of_the_added_Co": "O at 1.73, O at 1.86, O at 1.88, O at 1.94, O at 1.94, O at 1.96 Å", "atoms_with_most_spin": [{"atom": "Co109", "spin": 0.95}, {"atom": "O24", "spin": 0.11, "from_the_added_atom_angstrom": 1.7, "bonds": "Co at 1.73, Zr at 2.02, Zr at 2.33 Å"}], "other_minima": [{"uncorrected_energy_over_this_in_hse06_ev": 0.01, "unpaired_electrons": 3}, {"uncorrected_energy_over_this_in_hse06_ev": 0.16, "unpaired_electrons": 3}, {"uncorrected_energy_over_this_in_hse06_ev": 0.37, "unpaired_electrons": 5}], "unpaired_electrons_tried_in_either_method": [1, 3, 5], "starts": {"HSE06": 4, "r²SCAN": 32}, "largest_force_ev_per_angstrom": 0.02, "relaxed_positions_of_atoms_that_moved_over_0.15_angstrom": {"O2": [2.55, 5.68, 9.7], "O3": [5.51, 4.94, 5.37], "O7": [4.54, 0.88, 9.49], "O8": [3.48, 4.3, 2.03], "O9": [6.54, 7.21, 7.59], "O10": [10.12, 1.66, 11.89], "O12": [7.01, 1.23, 5.05], "O15": [7.56, 9.71, 8.12], "O17": [2.21, 1.94, 8.84], "O19": [9.69, 2.77, 7.31], "O20": [8.31, 10.71, 3.56], "O21": [4.97, 9.01, 8.83], "O22": [7.78, 10.82, 10.44], "O24": [3.43, 3.34, -0.87], "O27": [10.28, 10.65, 10.69], "O28": [7.29, 2.77, 10.4], "O30": [9.68, 6.44, 6.53], "O31": [8.68, 5.46, 1.16], "O32": [11.19, 3.26, 9.97], "O35": [10.59, 11.01, 2.55], "O36": [4.32, 11.78, 3.85], "O37": [10.93, 5.21, 4.57], "O39": [4.44, 1.64, 0.9], "O40": [8.61, 4.1, 5.21], "O43": [-0.54, 3.88, 2.32], "O44": [10.68, 1.34, 4.69], "O46": [4.62, 3.11, 3.96], "O48": [7.33, 1.24, 8.25], "O49": [6.91, 4.02, 7.3], "O50": [3.47, 6.77, 0.87], "O52": [0.37, 8.44, 1.1], "O53": [8.52, -2.31, 1.65], "O56": [6.99, 0.68, 1.72], "O57": [3.31, 9.33, 5.85], "O58": [-0.15, 0.79, 8.36], "O59": [2.26, 0.15, 10.8], "O61": [8.64, 5.07, 9.3], "O64": [5.6, 5.39, 9.48], "O65": [1.92, 2.34, 11.8], "O67": [11.21, 5.25, 8.13], "O68": [6.62, 9.6, 5.33], "O69": [5.2, 10.97, 7.01], "O71": [10.52, 8.75, 8.28], "O72": [1.23, 3.43, 6.48], "Zr73": [6.65, 3.26, 5.31], "Zr77": [9.53, 7.48, 1.08], "Zr79": [0.57, 1.29, 10.22], "Zr81": [6.36, -0.06, 3.52], "Zr82": [8.88, -0.24, 1.36], "Zr83": [0.37, 1.48, 6.51], "Zr84": [10.39, 4.42, 0.51], "Zr86": [1.91, 4.17, 8.56], "Zr88": [4.18, 5.06, 10.99], "Zr93": [4.01, 1.07, 7.48], "Zr94": [3.5, 10.07, 9.84], "Zr98": [3.48, 2.14, 2.59], "Zr101": [7.23, 11.31, 6.74], "Zr107": [6.67, 9.08, 9.96], "Zr108": [6.37, 1.08, 10.69], "Co109": [3.25, 1.79, 10.47]}}, {"charge": "+3", "unpaired_electrons": 4, "carriers": "on or beside the defect", "lowest_of_the_charges_tried_at_fermi_levels": "above 0.60 eV and below 1.65 eV", "formation_energy_in_r2scan_ev": -4.09, "correction_included_in_hse06_ev": 1.16, "bonds_of_the_added_Co": "O at 1.75, O at 1.91, O at 1.93, O at 2.02, O at 2.05 Å", "atoms_with_most_spin": [{"atom": "Co109", "spin": 3.1}, {"atom": "O24", "spin": 0.3, "from_the_added_atom_angstrom": 1.8, "bonds": "Co at 1.75, Zr at 2.05, Zr at 2.24 Å"}, {"atom": "O39", "spin": 0.17, "from_the_added_atom_angstrom": 1.9, "bonds": "Co at 1.91, Zr at 2.02, Zr at 2.15 Å"}, {"atom": "O59", "spin": 0.14, "from_the_added_atom_angstrom": 1.9, "bonds": "Co at 1.93, Zr at 2.05, Zr at 2.14, Zr at 2.84 Å"}], "other_minima": [{"uncorrected_energy_over_this_in_hse06_ev": 0.26, "unpaired_electrons": 2}, {"uncorrected_energy_over_this_in_hse06_ev": 0.36, "unpaired_electrons": 0}, {"uncorrected_energy_over_this_in_hse06_ev": 0.4, "unpaired_electrons": 2}], "unpaired_electrons_tried_in_either_method": [0, 2, 4], "starts": {"HSE06": 4, "r²SCAN": 33}, "largest_force_ev_per_angstrom": 0.028, "relaxed_positions_of_atoms_that_moved_over_0.15_angstrom": {"O2": [2.51, 5.7, 9.67], "O3": [5.51, 4.93, 5.34], "O8": [3.46, 4.29, 1.99], "O9": [6.53, 7.21, 7.67], "O10": [10.12, 1.61, 11.88], "O12": [7.03, 1.23, 5.02], "O13": [9.34, -0.23, 6.58], "O17": [2.02, 2.02, 8.27], "O19": [9.78, 2.78, 7.34], "O20": [8.34, 10.7, 3.58], "O21": [4.94, 9.02, 8.82], "O22": [7.78, 10.79, 10.41], "O24": [3.27, 3.32, -0.98], "O27": [10.27, 10.61, 10.68], "O28": [7.34, 2.76, 10.38], "O29": [2.75, 9.09, 0.74], "O31": [8.66, 5.46, 1.15], "O32": [11.26, 3.24, 10.01], "O35": [10.62, 10.99, 2.58], "O36": [4.38, 11.78, 3.83], "O39": [4.6, 1.69, 1.0], "O43": [-0.57, 3.86, 2.29], "O46": [4.63, 3.11, 3.95], "O48": [7.34, 1.25, 8.23], "O49": [6.97, 4.04, 7.27], "O50": [3.49, 6.78, 0.79], "O52": [0.35, 8.42, 1.11], "O53": [8.5, -2.33, 1.65], "O54": [2.71, 1.4, 5.79], "O56": [7.06, 0.65, 1.69], "O58": [-0.23, 0.77, 8.39], "O59": [2.24, 0.21, 10.64], "O61": [8.63, 5.06, 9.3], "O64": [5.57, 5.33, 9.46], "O65": [1.87, 2.29, 11.99], "O67": [11.17, 5.24, 8.11], "O68": [6.62, 9.57, 5.32], "O69": [5.15, 11.0, 6.92], "O71": [10.51, 8.72, 8.25], "Zr73": [6.66, 3.25, 5.29], "Zr77": [9.5, 7.47, 1.06], "Zr79": [0.53, 1.27, 10.21], "Zr81": [6.41, -0.07, 3.48], "Zr82": [8.92, -0.28, 1.36], "Zr84": [10.41, 4.43, 0.5], "Zr85": [1.4, 9.86, 2.15], "Zr86": [1.88, 4.18, 8.46], "Zr88": [4.11, 5.02, 10.92], "Zr93": [4.01, 1.13, 7.52], "Zr94": [3.5, 10.1, 9.84], "Zr98": [3.48, 2.12, 2.62], "Zr101": [7.19, 11.31, 6.73], "Zr102": [2.79, 10.9, 4.76], "Zr108": [6.42, 1.08, 10.67], "Co109": [3.31, 1.81, 10.62]}}, {"charge": "+2", "unpaired_electrons": 3, "carriers": "on or beside the defect", "lowest_of_the_charges_tried_at_fermi_levels": "above 1.65 eV and below 3.39 eV", "formation_energy_in_r2scan_ev": -2.9, "correction_included_in_hse06_ev": 0.58, "bonds_of_the_added_Co": "O at 1.87, O at 2.00, O at 2.03, O at 2.03, O at 2.17 Å", "atoms_with_most_spin": [{"atom": "Co109", "spin": 2.66}], "other_minima": [{"uncorrected_energy_over_this_in_hse06_ev": 0.18, "unpaired_electrons": 3}], "unpaired_electrons_tried_in_either_method": [1, 3], "starts": {"HSE06": 2, "r²SCAN": 21}, "largest_force_ev_per_angstrom": 0.042, "relaxed_positions_of_atoms_that_moved_over_0.15_angstrom": {"O2": [2.53, 5.79, 9.62], "O3": [5.51, 4.93, 5.34], "O8": [3.45, 4.28, 2.0], "O9": [6.52, 7.2, 7.62], "O10": [10.06, 1.63, 11.88], "O12": [7.01, 1.22, 5.02], "O13": [9.35, -0.24, 6.59], "O15": [7.48, 9.7, 8.12], "O17": [2.06, 2.0, 8.28], "O19": [9.78, 2.78, 7.35], "O20": [8.32, 10.69, 3.61], "O22": [7.74, 10.81, 10.43], "O24": [3.16, 3.41, -0.95], "O27": [10.22, 10.61, 10.71], "O28": [7.32, 2.76, 10.36], "O31": [8.65, 5.47, 1.15], "O32": [11.22, 3.24, 9.99], "O35": [10.58, 11.01, 2.59], "O36": [4.33, 11.75, 3.84], "O37": [10.9, 5.23, 4.52], "O39": [4.62, 1.71, 1.03], "O43": [-0.62, 3.88, 2.31], "O46": [4.62, 3.1, 3.94], "O48": [7.4, 1.25, 8.17], "O49": [6.95, 4.03, 7.27], "O50": [3.46, 6.75, 0.85], "O52": [0.34, 8.44, 1.12], "O53": [8.48, -2.33, 1.66], "O54": [2.69, 1.38, 5.78], "O56": [7.03, 0.65, 1.73], "O58": [-0.22, 0.78, 8.43], "O59": [2.13, 0.07, 10.81], "O61": [8.62, 5.07, 9.29], "O64": [5.57, 5.34, 9.45], "O65": [1.76, 2.32, 12.0], "O67": [11.16, 5.26, 8.12], "O68": [6.62, 9.54, 5.33], "O69": [5.17, 10.97, 6.95], "O70": [6.18, 7.6, 11.29], "O71": [10.5, 8.73, 8.27], "Zr73": [6.65, 3.25, 5.29], "Zr77": [9.5, 7.48, 1.06], "Zr79": [0.53, 1.27, 10.28], "Zr81": [6.35, -0.08, 3.5], "Zr82": [8.88, -0.28, 1.39], "Zr84": [10.39, 4.41, 0.5], "Zr86": [1.92, 4.17, 8.49], "Zr88": [4.09, 5.01, 10.9], "Zr93": [4.0, 1.11, 7.51], "Zr98": [3.45, 2.12, 2.57], "Zr101": [7.2, 11.29, 6.71], "Zr107": [6.63, 9.07, 9.97], "Zr108": [6.37, 1.09, 10.72], "Co109": [3.28, 1.73, 10.57]}}, {"charge": "+1", "unpaired_electrons": 2, "carriers": "on or beside the defect", "lowest_of_the_charges_tried_at_fermi_levels": "above 3.39 eV and below 3.85 eV", "formation_energy_in_r2scan_ev": -0.53, "correction_included_in_hse06_ev": 0.26, "bonds_of_the_added_Co": "O at 2.15, O at 2.16, O at 2.16, O at 2.23 Å", "atoms_with_most_spin": [{"atom": "Co109", "spin": 1.97}], "other_minima": [{"uncorrected_energy_over_this_in_hse06_ev": 0.15, "unpaired_electrons": 2}], "unpaired_electrons_tried_in_either_method": [0, 2, 4], "starts": {"HSE06": 2, "r²SCAN": 19}, "largest_force_ev_per_angstrom": 0.037, "relaxed_positions_of_atoms_that_moved_over_0.15_angstrom": {"O28": [7.05, 2.41, 9.95], "O62": [4.9, 2.61, 6.75], "Zr108": [5.96, 1.04, 11.01], "Co109": [5.11, 2.87, 9.12]}}, {"charge": "0", "unpaired_electrons": 1, "carriers": "on or beside the defect", "lowest_of_the_charges_tried_at_fermi_levels": "above 3.85 eV", "formation_energy_in_r2scan_ev": 2.24, "bonds_of_the_added_Co": "O at 1.87, O at 1.91, O at 2.10 Å", "atoms_with_most_spin": [{"atom": "Co109", "spin": 1.47}, {"atom": "Zr88", "spin": -0.15, "from_the_added_atom_angstrom": 2.8, "bonds": "O at 2.05, O at 2.09, O at 2.09, O at 2.13, O at 2.18, O at 2.22 Å"}, {"atom": "Zr86", "spin": -0.13, "from_the_added_atom_angstrom": 2.8, "bonds": "O at 2.03, O at 2.03, O at 2.06, O at 2.14, O at 2.19, O at 2.28 Å"}], "other_minima": [{"uncorrected_energy_over_this_in_hse06_ev": 0.7, "unpaired_electrons": 3}], "unpaired_electrons_tried_in_either_method": [1, 3], "starts": {"HSE06": 3, "r²SCAN": 21}, "largest_force_ev_per_angstrom": 0.008, "relaxed_positions_of_atoms_that_moved_over_0.15_angstrom": {"O2": [2.57, 5.69, 9.68], "Zr88": [4.11, 4.88, 10.89], "Zr93": [4.19, 0.87, 7.29], "Co109": [3.53, 2.5, 9.65]}}]}